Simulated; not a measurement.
{"formula": "Ti12Ga3Ge", "space_group": "Pmmm", "property": "electric field gradients and quadrupole couplings", "method": {"name": "r²SCAN", "program": "dft", "known_error": "In our tests on 74 crystals, none a known magnet or with a U, 83 quadrupole couplings lay typically 10% from the measured ones, but small ones can be far off, and in four salts with nearly degenerate d orbitals Fe's Mössbauer splittings were mostly 1.6 to 3 times too large."}, "notes": ["The gradients are for atoms at rest. Vzz is the tensor's principal value of largest size. A coupling is the size of eQVzz/h, for the isotope's tabulated quadrupole moment Q (Stone, IAEA, INDC(NDS)-0833, 2021). A site's number counts its element's sites in the structure's order.", "The remaining notes are on the crystal's structure and ground state.", "r²SCAN can give a metal moments that are too large, or that the real one lacks, and can choose the wrong order."], "caution": "Some of these results are doubtful; see the notes after them.", "structure": {"cell": {"a": 5.082, "b": 5.056, "c": 10.099}, "sites": [["Ti", "2m", 0, 0.2499, 0], ["Ti", "2n", 0, 0.2498, 0.5], ["Ti", "2s", 0.5, 0, 0.1231], ["Ti", "2s", 0.5, 0, 0.3738], ["Ti", "4x", 0.2514, 0.5, 0.2515], ["Ga", "1f", 0.5, 0.5, 0], ["Ga", "2q", 0, 0, 0.2507], ["Ge", "1h", 0.5, 0.5, 0.5]], "relaxed_in": "r²SCAN", "starting_structure": "a calculated one from the Alexandria database"}, "values": {"sites": {"Ti1": {"Vzz_1e21_V_per_m2": 3.49, "asymmetry": 0.06, "isotope": "49Ti", "quadrupole_coupling_size_MHz": 20.9, "highest_NQR_line_MHz": 4.47}, "Ti2": {"Vzz_1e21_V_per_m2": 2.44, "asymmetry": 0.78, "isotope": "49Ti", "quadrupole_coupling_size_MHz": 14.6, "highest_NQR_line_MHz": 2.92}, "Ti3": {"Vzz_1e21_V_per_m2": 4.38, "asymmetry": 0.01, "isotope": "49Ti", "quadrupole_coupling_size_MHz": 26.2, "highest_NQR_line_MHz": 5.61}, "Ti4": {"Vzz_1e21_V_per_m2": 2.9, "asymmetry": 0.39, "isotope": "49Ti", "quadrupole_coupling_size_MHz": 17.3, "highest_NQR_line_MHz": 3.66}, "Ti5": {"Vzz_1e21_V_per_m2": 3.26, "asymmetry": 0.21, "isotope": "49Ti", "quadrupole_coupling_size_MHz": 19.5, "highest_NQR_line_MHz": 4.15}, "Ga1": {"Vzz_1e21_V_per_m2": -0.59, "asymmetry": 0.52, "Vzz_axis": "along b", "isotope": "69Ga", "quadrupole_coupling_size_MHz": 2.45, "highest_NQR_line_MHz": 1.28}, "Ga2": {"Vzz_1e21_V_per_m2": 0.38, "asymmetry": 0.82, "Vzz_axis": "along a", "isotope": "69Ga", "quadrupole_coupling_size_MHz": 1.57, "highest_NQR_line_MHz": 0.866}, "Ge": {"Vzz_1e21_V_per_m2": -1.35, "asymmetry": 0.17, "isotope": "73Ge", "quadrupole_coupling_size_MHz": 6.38, "highest_NQR_line_MHz": 1.06}}}, "ground_state": {"method": "r²SCAN", "program": "dft", "energy_above_hull_meV_per_atom": 22, "magnetic_order": "ferrimagnetic", "kind_of_order_is_decided_in_this_method": false}, "notes_on_the_results": {"notes": ["By Löwdin's projections, Ga1's p orbital along the axis of Vzz holds 1.00 electrons, and the two across it 1.00 each on average; Ga2's p orbital along the axis of Vzz holds 1.00 electrons, and the two across it 1.00 each on average. These counts move charge from anions to cations, so they compare only between sites with like neighbours, and to about 0.03 electron. In our tests an imbalance of under 0.2 electron followed the gradient poorly.", "At Ti1, Ti2, Ti3, Ti4, Ti5 and Ge, a coarser mesh of k-points may change the gradient by up to a quarter, or by 0.04 × 10²¹ V/m² where it is small.", "The gradients are those of the magnetic state, whose order, uneven filling of the orbitals or slight distortion can give a site a gradient or an asymmetry that the structure's symmetry forbids. Where it makes a site's atoms differ, the largest is given. Vzz runs from +4.13 to +4.38 at Ti3, from +2.58 to +2.90 at Ti4 and from −1.35 to +0.43 at Ge. An NQR line leaves out the hyperfine field of that order, which would split it.", "Where the asymmetry is near 1, Vzz's sign and axis say little.", "The remaining notes are on the crystal's structure and ground state.", "The magnetic order is undecided, since the lowest states are too close to rank with confidence.", "In its magnetic order, a distortion shifts atoms by up to 0.01 Å, which is averaged out in the structure that is given."]}, "run_times": {"this_property": ["r²SCAN single point with electric field gradients, 2 runs (32 atoms, spin-polarised): 1.9 min (112 k-points) and 3.9 min (192 k-points) on 16 vCPUs (AMD EPYC).", "r²SCAN single point (32 atoms, 192 k-points, spin-polarised): 3.2 min on 16 vCPUs (AMD EPYC).", "Together these used 2.4 vCPU-hours."]}}